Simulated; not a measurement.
{"subject": "3C-SiC with B on 3.12% of the Si sites (1.5×10²¹ cm⁻³)", "series": ["Dopants on 3.12% of the Si sites of 3C-SiC (1.5×10²¹ cm⁻³)", "B on Si in 3C-SiC"], "host": {"name": "3C-SiC", "space_group": "F-43m", "conventional_vectors_ang": {"a": [4.357, 0.0, 0.0], "b": [0.0, 0.0, 4.357], "c": [0.0, -4.357, 0.0]}, "about": "Its lattice was relaxed beforehand in our DFT code, with r²SCAN.", "conduction_edge_at": "X", "valence_edge_at": "Γ"}, "cell": {"about": "One neutral dopant in a periodic cell with the undoped lattice, so the dopants form an ordered array, all of them substitutional, with no pairs, clusters or compensating defects. It doesn't show whether so much can be dissolved, or how much of it would be active in a real sample. In particular, one neutral dopant can't form a negative DX centre by taking another's electron.", "formula": "Si31C32B", "nearest_dopants_apart_ang": 8.7, "vectors_ang": [[8.713, 0.0, 0.0], [0.0, 8.713, 0.0], [0.0, 0.0, 8.713]]}, "structure": {"method": "r²SCAN in VASP 6.6.1 (our patched build), on a k-mesh of 3×3×3, through Γ, with our own optimiser. PBEsol first relaxed 6 starts with no symmetry in a cell of 64 atoms: the dopant on its site, with its neighbours moved out or in, with a bond broken in either of two ways, and shaken. r²SCAN then relaxed the lowest few there, each with the symmetry that it nearly had, and the best once more with no symmetry and a bond stretched. A form with less symmetry is taken only if it's lower by about 0.03 eV. In r²SCAN, a dopant whose valence differs from the replaced atom's began with a moment, and unless one is given lost it, or was lower without it. A hybrid's own relaxation, which wasn't run, might trap a carrier that this leaves free.", "site": "Si site, beside 4 C", "point_group": "-43m", "keeps_the_site's_symmetry": true, "dopant's_move_ang": 0.0, "bonds_ang": ["C 1.769", "C 1.769", "C 1.769", "C 1.769"], "the_replaced_atom's_bonds_ang": ["C 1.887", "C 1.887", "C 1.887", "C 1.887"], "atoms_near_the_dopant_ang": ["B 0.000 0.000 0.000", "C 1.022 -1.022 -1.022", "C 1.022 1.022 1.022", "C -1.022 -1.022 1.022", "C -1.022 1.022 -1.022", "Si 0.003 2.147 2.147", "Si -0.003 2.147 -2.147", "Si -0.003 -2.147 2.147", "Si 0.003 -2.147 -2.147", "Si 2.147 0.003 2.147", "Si 2.147 -0.003 -2.147", "Si 2.147 2.147 0.003", "Si 2.147 -2.147 -0.003", "Si -2.147 -0.003 2.147", "Si -2.147 0.003 -2.147", "Si -2.147 2.147 -0.003", "Si -2.147 -2.147 0.003", "C 1.088 -1.088 3.266", "C 1.088 1.088 -3.266", "C 1.088 3.266 -1.088", "C 1.088 -3.266 1.088", "C 3.266 -1.088 1.088", "C 3.266 1.088 -1.088", "C -3.266 -1.088 -1.088", "C -3.266 1.088 1.088", "C -1.088 -1.088 -3.266", "C -1.088 1.088 3.266", "C -1.088 3.266 1.088", "C -1.088 -3.266 -1.088"]}, "lattice_strain": {"method": "r²SCAN in VASP 6.6.1 (our patched build): the doped cell's stress, less the undoped cell's and corrected for the plane waves' cutoff and the forces left on its atoms, over the host's stiffness. This is the strain that would free the cell, to first order, averaged over the dopant's orientations. It includes the free carriers' own effect. The bands below are at the undoped lattice, and the gap's further change is the undoped host's under this strain, in r²SCAN.", "known_error": "Against measured lattices, for 17 dopants in Si, Ge, diamond, GaAs, GaSb and two oxides, the median error in the strain over the dopants' density was 0.25 Å³, or 9%, with every sign right, which passed our check. In those oxides, Nb's in SrTiO₃ was 1% too large, and Sn's in In₂O₃ 37% too small. It has no layered host.", "mean_linear_strain_percent": -0.315, "linear_strain_over_the_dopants'_density_ang3": -2.08, "gap's_further_change_eV": -0.006}, "bands": {"method": "Each method is a self-consistent run in VASP 6.6.1 (our patched build) on the structure above, with a Gaussian smearing of 0.08 eV and no spin–orbit coupling. Our own script unfolds its orbitals by projecting them on the host's Bloch states. A doped cell's band edge is where most of the weight of the host's edge state has gone, so the dopant's own states may lie in the gap beyond it. Where the dopant splits degenerate states, an edge or valley is the mean of those that fold onto one k-point of the cell. Changes are from the same cell with no dopant, and an edge's own shift is against the mean potential at the cores of the host's atoms beyond the dopant's neighbours. A share on an atom is that of the weight within all the atoms' spheres. Carriers count as free where over half of their orbital (or 35%, if that gives a whole number of them) lies on the host's few states nearest the edge, or nearly all on its nearest dozen, and the edge itself holds some. Two filled orbitals that share one such state evenly count as one. The plane waves reach 430 eV, with the PAW files B_GW, C_GW and Si_GW. The undoped host's Fermi surface for that many carriers comes from fine k-meshes of its primitive cell, in the same method, at 0 K, and gives the rigid bands' values. The unfolded band's shift and slope at 4 pairs of k-points then give the values with the dopant, and those with the same carriers in a uniform background in its place. Those points lie away from the array's Bragg planes, on HSE06's surface for the nearest of 0.5, 1, 2 or 3 carriers in the cell. An ordered array also slows an orbital just by mixing in the host's states that it folds nearby, as a random alloy wouldn't. So the slope is divided by that which the same mixture of up to 14 of the nearest would have in the rigid bands. The Fermi level and the edges keep the array's repulsion between those states, except among nearly level ones, whose mean is taken. The optical mass is ne²/ε₀ωp², with ωp unscreened, so a measured plasma edge lies lower by about √ε∞. It has no enhancement by phonons. None of these functionals has the carriers' dynamical screening, which narrows a real doped crystal's gap, and only the hybrid has part of their exchange. The array folds host states near the valence edge onto each other, and the dopant's self-consistent potential mixes them. The scattering potential is the root-mean-square matrix element between those that first become nearly level, about 0.16 eV from the edge and 0.72 Å⁻¹ apart, times the cell's volume. Where a second band is nearly level at the same wavevector, the mean includes the element with it too, which may be zero by symmetry. In the Born approximation the rate of scattering between them goes as its square. It isn't a mobility, and says nothing of scattering between other states. It's left out where the dopant mixes them strongly with further levels.", "known_error": "The masses missed our check against measured plasma energies: for 10 pairs of host and dopant, HSE06's median error was 32%, and the meta-GGAs' 19 to 34%. In HSE06, Mo in In₂O₃ got no mass, and counts as a miss. P in Ge was within 1%, Sn in In₂O₃ about 10% too light, C in GaAs 45% too heavy, and Nb in SrTiO₃ 65% too light. Two labs' masses for Al in ZnO themselves differ by a factor of 1.8. The rise of the absorption edge, or of the Fermi level over the valence edge, missed our check: for 10 donors in oxides and GaN, HSE06's was always above the measured one, by a median of 0.24 eV, or 82%, and the meta-GGAs' by 0.23 to 0.29 eV. It had the right order in 39 of the 41 pairs of one lab's samples that differ by over 0.05 eV. The gap's narrowing by carriers missed our check: for Si in β-Ga₂O₃ and Zn in GaAs, HSE06 gave only about 12% of that inferred from measurements, and the meta-GGAs about 5%. In our tests on F in ZnO and Al in Si, a cutoff of 620 eV with finer grids moved the meta-GGAs' change of gap, Fermi level and mass by at most 1%. For Al in 54 atoms of Si, a finer k-mesh moved HSE06's by 3%, 1% and under 1%. The array's shape matters. For 147 dopants in two shapes of cell, scaled to one concentration, r²SCAN's change of gap differed by a median of 0.012 eV (28% of it), and for one in ten by over 0.04 eV, or more than its own size. Between two shapes of cell, for 120 donors and acceptors in r²SCAN, the dopant's effect on the Fermi level differed by a median of 0.006 eV (2% of its depth), and for one in ten by over 0.04 eV (9%). Its effect on the mass differed by under 4% of the mass for nine in ten.", "HSE06, a screened hybrid": {"k_mesh": "2×2×2, shifted off Γ", "spin": "It was run without spin.", "outcome": "Each dopant gives 1 free hole to the host's valence band, or 1.5×10²¹ cm⁻³.", "undoped_gap_eV": 2.223, "gap_change_eV": -0.058, "conduction_edge": {"shift_eV": 0.136, "weight_kept_percent": 100, "on_the_dopant_percent": 0.4}, "valence_edge": {"shift_eV": 0.194, "weight_kept_percent": 98, "on_the_dopant_percent": 1.5}, "free_holes": {"with_the_dopant": {"fermi_level_below_the_valence_edge_eV": 0.172, "fermi_level_below_the_conduction_edge_eV": 2.337, "optical_mass_in_electron_masses": 0.67, "unscreened_plasma_energy_eV": 1.76}, "undoped_in_a_uniform_background": {"gap_change_eV": -0.004, "fermi_level_below_the_valence_edge_eV": 0.173, "optical_mass_in_electron_masses": 0.672, "unscreened_plasma_energy_eV": 1.76}, "undoped_with_rigid_bands": {"fermi_level_below_the_valence_edge_eV": 0.164, "optical_mass_in_electron_masses": 0.679, "unscreened_plasma_energy_eV": 1.75, "states_at_the_fermi_level_per_eV_cm3": 1.3e+22}}, "band_at_the_fermi_surface": {"slope_over_the_undoped_band's": 1.01, "at_each_pair_of_k_points": [1.03, 1.02, 1.01, 1.0], "with_only_the_seven_nearest_put_down_to_the_array": 1.01, "with_the_array's_own_slowing": 0.99, "weight_kept_percent": 95, "on_the_dopant_percent": 1.8, "mostly_in_its_shell": "p", "on_the_replaced_atom_when_undoped_percent": 0.9}, "scattering_potential_for_holes_eV_ang3": 25.0}, "r²SCAN, a meta-GGA": {"k_mesh": "6×6×6, shifted off Γ", "spin": "It was run without spin.", "outcome": "Each dopant gives 1 free hole to the host's valence band, or 1.5×10²¹ cm⁻³.", "undoped_gap_eV": 1.72, "gap_change_eV": -0.017, "conduction_edge": {"shift_eV": 0.131, "weight_kept_percent": 100, "on_the_dopant_percent": 0.4}, "valence_edge": {"shift_eV": 0.149, "weight_kept_percent": 98, "on_the_dopant_percent": 1.4}, "free_holes": {"with_the_dopant": {"fermi_level_below_the_valence_edge_eV": 0.158, "fermi_level_below_the_conduction_edge_eV": 1.861, "optical_mass_in_electron_masses": 0.703, "unscreened_plasma_energy_eV": 1.72}, "undoped_in_a_uniform_background": {"gap_change_eV": 0.039, "fermi_level_below_the_valence_edge_eV": 0.158, "optical_mass_in_electron_masses": 0.706, "unscreened_plasma_energy_eV": 1.72}, "undoped_with_rigid_bands": {"fermi_level_below_the_valence_edge_eV": 0.159, "optical_mass_in_electron_masses": 0.703, "unscreened_plasma_energy_eV": 1.72, "states_at_the_fermi_level_per_eV_cm3": 1.3e+22}, "rigid_bands'_change_with_spin_orbit_coupling": {"fermi_level's_depth_eV": 0.005, "optical_mass_percent": 0}}, "band_at_the_fermi_surface": {"slope_over_the_undoped_band's": 1.0, "at_each_pair_of_k_points": [1.01, 1.01, 1.0, 0.99], "with_only_the_seven_nearest_put_down_to_the_array": 0.99, "with_the_array's_own_slowing": 0.98, "weight_kept_percent": 95, "on_the_dopant_percent": 1.8, "mostly_in_its_shell": "p", "on_the_replaced_atom_when_undoped_percent": 0.8}, "scattering_potential_for_holes_eV_ang3": 24.0}, "TASK, a meta-GGA made for band gaps": {"k_mesh": "6×6×6, shifted off Γ", "spin": "It was run without spin.", "outcome": "Each dopant gives 1 free hole to the host's valence band, or 1.5×10²¹ cm⁻³.", "undoped_gap_eV": 1.99, "gap_change_eV": -0.022, "conduction_edge": {"shift_eV": 0.135, "weight_kept_percent": 100, "on_the_dopant_percent": 0.4}, "valence_edge": {"shift_eV": 0.158, "weight_kept_percent": 98, "on_the_dopant_percent": 1.3}, "free_holes": {"with_the_dopant": {"fermi_level_below_the_valence_edge_eV": 0.165, "fermi_level_below_the_conduction_edge_eV": 2.132, "optical_mass_in_electron_masses": 0.667, "unscreened_plasma_energy_eV": 1.77}, "undoped_in_a_uniform_background": {"gap_change_eV": 0.041, "fermi_level_below_the_valence_edge_eV": 0.165, "optical_mass_in_electron_masses": 0.671, "unscreened_plasma_energy_eV": 1.76}, "undoped_with_rigid_bands": {"fermi_level_below_the_valence_edge_eV": 0.166, "optical_mass_in_electron_masses": 0.668, "unscreened_plasma_energy_eV": 1.77, "states_at_the_fermi_level_per_eV_cm3": 1.3e+22}}, "band_at_the_fermi_surface": {"slope_over_the_undoped_band's": 1.0, "at_each_pair_of_k_points": [1.01, 1.01, 1.0, 0.99], "with_only_the_seven_nearest_put_down_to_the_array": 0.99, "with_the_array's_own_slowing": 0.98, "weight_kept_percent": 95, "on_the_dopant_percent": 1.6, "mostly_in_its_shell": "p", "on_the_replaced_atom_when_undoped_percent": 0.8}, "scattering_potential_for_holes_eV_ang3": 25.0}, "LAK, a meta-GGA made for gaps and bonding": {"k_mesh": "6×6×6, shifted off Γ", "spin": "It was run without spin.", "outcome": "Each dopant gives 1 free hole to the host's valence band, or 1.5×10²¹ cm⁻³.", "undoped_gap_eV": 2.134, "gap_change_eV": -0.021, "conduction_edge": {"shift_eV": 0.134, "weight_kept_percent": 100, "on_the_dopant_percent": 0.4}, "valence_edge": {"shift_eV": 0.154, "weight_kept_percent": 98, "on_the_dopant_percent": 1.5}, "free_holes": {"with_the_dopant": {"fermi_level_below_the_valence_edge_eV": 0.161, "fermi_level_below_the_conduction_edge_eV": 2.275, "optical_mass_in_electron_masses": 0.703, "unscreened_plasma_energy_eV": 1.72}, "undoped_in_a_uniform_background": {"gap_change_eV": 0.041, "fermi_level_below_the_valence_edge_eV": 0.162, "optical_mass_in_electron_masses": 0.705, "unscreened_plasma_energy_eV": 1.72}, "undoped_with_rigid_bands": {"fermi_level_below_the_valence_edge_eV": 0.163, "optical_mass_in_electron_masses": 0.702, "unscreened_plasma_energy_eV": 1.72, "states_at_the_fermi_level_per_eV_cm3": 1.3e+22}}, "band_at_the_fermi_surface": {"slope_over_the_undoped_band's": 1.0, "at_each_pair_of_k_points": [1.01, 1.01, 1.0, 0.99], "with_only_the_seven_nearest_put_down_to_the_array": 0.99, "with_the_array's_own_slowing": 0.98, "weight_kept_percent": 95, "on_the_dopant_percent": 1.9, "mostly_in_its_shell": "p", "on_the_replaced_atom_when_undoped_percent": 0.9}, "scattering_potential_for_holes_eV_ang3": 25.0}, "agreement": "The methods agree on the number of free carriers. At the undoped lattice the gap narrows in HSE06, r²SCAN, TASK and LAK. Against the rigid bands', the optical mass changes by no more than 8% in HSE06, r²SCAN, TASK and LAK."}, "run_times": ["PBEsol relaxation of a doped cell in VASP, 6 runs (64 atoms): 213 to 347 s each on 8 vCPUs (AMD EPYC).", "r²SCAN relaxation of a doped cell in VASP (64 atoms): 471 s on 16 vCPUs (AMD EPYC).", "r²SCAN relaxation of a doped cell in VASP (64 atoms): 1,118 s on 32 vCPUs (AMD EPYC).", "r²SCAN bands of the doped cell in VASP (64 atoms): 487 s on 16 vCPUs (AMD EPYC).", "r²SCAN stress of the doped cell in VASP (64 atoms): 506 s on 8 vCPUs (Intel Xeon).", "r²SCAN stress of the undoped cell in VASP (64 atoms): 583 s on 8 vCPUs (AMD EPYC).", "r²SCAN bands of the undoped cell in VASP (64 atoms): 522 s on 16 vCPUs (AMD EPYC).", "r²SCAN bands of the undoped cell with carriers in a uniform background in VASP (64 atoms): 533 s on 16 vCPUs (AMD EPYC).", "TASK bands of the doped cell in VASP (64 atoms): 406 s on 16 vCPUs (AMD EPYC).", "TASK bands of the undoped cell in VASP (64 atoms): 516 s on 16 vCPUs (AMD EPYC).", "TASK bands of the undoped cell with carriers in a uniform background in VASP (64 atoms): 526 s on 16 vCPUs (AMD EPYC).", "LAK bands of the doped cell in VASP (64 atoms): 375 s on 16 vCPUs (AMD EPYC).", "LAK bands of the undoped cell in VASP (64 atoms): 555 s on 16 vCPUs (AMD EPYC).", "LAK bands of the undoped cell with carriers in a uniform background in VASP (64 atoms): 528 s on 16 vCPUs (AMD EPYC).", "HSE06 bands of the doped cell in VASP (64 atoms): 1,135 s on 32 vCPUs (AMD EPYC).", "HSE06 bands of the undoped cell in VASP (64 atoms): 884 s on 32 vCPUs (AMD EPYC).", "HSE06 bands of the undoped cell with carriers in a uniform background in VASP (64 atoms): 770 s on 32 vCPUs (AMD EPYC)."]}